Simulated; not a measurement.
{"material": "amorphous Sc₂O₃", "defect": "interstitial Al", "method": "These results are calculated by density functional theory, in the hybrid HSE06 unless a key names another functional. The film is modelled by 6 periodic cells, with no surface, which were chosen from 11 for a low energy and a wide gap. First the learned potential PET-MAD-S 1.6 quenched them from the melt at about 300 K/ps, with springs to keep hot anions from pairing. r²SCAN then aged each by keeping whichever of over 100 local disturbances lowered it, and r²SCAN+rVV10 relaxed it to zero stress. Plain r²SCAN then relaxed its atoms once more. Each site is a random hollow of a cell. The film only relaxes about the defect, and isn't melted or annealed with it, so an impurity that was there during growth may be bonded otherwise. The search can move the defect by a bond or more, and to another place at each charge. Our plane-wave PAW DFT code relaxed each charge at fixed volume and spin, first in r²SCAN (500 eV) from distorted starts and from the neighbouring charges' structures, and then in HSE06 (450 eV) from the best of those, at Γ. Spin–orbit coupling and zero-point motion are left out. Charged cells have Kumagai and Oba's correction, and vertical levels that of Gake et al., both in our own code, with the film's dielectric constants from perturbation theory in r²SCAN, at Γ in one to three of its cells.", "known_error": "In our tests, mostly on vacancies, H and main-group guests in oxides and nitrides, a site's thermodynamic level in HSE06 moved by 0.05 eV in VASP at the same structures (root mean square), by 0.2 in a cell four times as large, and by 0.2 with 60% more starts, which moved a mean of six sites by 0.1. Most hardly moved, and a few by 1 eV or more. Those starts moved HSE06's vertical levels by 0.4 eV, and formation energies in both HSE06 and r²SCAN by 0.2, apart from two sites in Si₃N₄. Where we compared them, HSE06's gaps of such cells lay from about 1.5 eV under measured ones (SiO₂ and AlN) to about 1 over (Nb₂O₅), so whether a level near an edge is in a real film's gap isn't settled.", "check_against_measurements": "In HSE06, eleven vertical levels in amorphous oxides were 0.9 eV from measured absorption, photoemission and detrapping energies (root mean square), which misses our bar of 0.6, though an absorption also has the attraction that these leave out. The error in a change was 1.2 eV, against 2.1 for predicting none. HSE06's thermodynamic levels in two silicate glasses failed against redox potentials in melts: under 80% of pairs were in order, and changes were worse than predicting none. A melt compensates each charge and these cells don't, and the errors follow the defect's charge, by about 1 eV for each unit.", "definitions": "A level is the Fermi level at which two relaxed charges are equal in energy, whatever barrier lies between them. A vertical level keeps the atoms of its first charge, and has no attraction between electron and hole. Each method's edges are its own highest filled and lowest empty levels of the same cell with nothing added. They can be tail states, and they and the film's own traps can lie on the miscoordinated atoms that a fast quench leaves. U is the level at which a charge gains an electron less that at which it loses one. It is given only at sites where every carrier is on or beside the defect, and the spin on the Al changes in both steps with no bond between anions made or broken, so its mean needn't be the difference of the mean levels. A carrier counts as spread if under about half of it lies in a sphere of 15 atoms' volume. So small a cell can't hold a shallow, hydrogen-like state. A state with no unpaired electron is spin-restricted. Each method has its own state of each charge, which is the lowest that it found, except that one with a spread carrier has to be 0.7 eV lower to count, and one with a carrier trapped elsewhere 0.5 eV. Charges that weren't tried can be lower, as the film itself can trap further carriers. A bond is any contact within 0.45 Å of the covalent radii's sum that no third atom bridges at over 80°. Formation energies have the Fermi level at the method's own valence edge, and exchange atoms with fcc Al. They leave out what the glass itself gained, where undoing the defect shows a gain. If the Al held all the change, its formal valence would be the charge. An atom's spin or share is that in its Voronoi cell.", "charges_tried": ["+3", "+2", "+1"], "site": "3 of 6", "place_angstrom": [7.59, 3.51, 6.89], "the_host_cells_atoms_by_number_of_bonds_in_r2scan": {"O": {"3": 7, "4": 50, "5": 6}, "Sc": {"5": 7, "6": 29, "7": 6}}, "structure_before_relaxing_made_from_the_r2scan_host": {"lattice_angstrom": [[10.972, 0.239, -0.041], [0.236, 10.695, 0.01], [-0.048, 0.009, 10.808]], "positions_angstrom": {"O1": [4.18, 3.76, 8.28], "O2": [5.96, 6.38, 5.42], "O3": [0.23, 6.99, 4.33], "O4": [0.62, 2.57, 6.99], "O5": [9.85, 4.39, 8.11], "O6": [0.27, 7.98, 7.55], "O7": [0.22, 4.17, 4.36], "O8": [7.71, 6.17, 3.17], "O9": [1.71, 3.65, 9.35], "O10": [9.76, 1.34, 1.84], "O11": [8.09, -0.69, 7.94], "O12": [7.61, 0.47, 4.57], "O13": [7.88, 9.4, 2.67], "O14": [1.5, 1.31, 2.19], "O15": [1.94, 10.64, 6.9], "O16": [4.22, 0.92, 4.02], "O17": [9.3, 4.05, 2.15], "O18": [-0.25, 9.26, 2.39], "O19": [7.07, 4.14, 0.46], "O20": [6.58, 1.28, 6.84], "O21": [6.93, 5.18, 7.94], "O22": [2.82, 6.62, 3.83], "O23": [0.93, 1.33, 10.35], "O24": [1.37, 5.54, 7.01], "O25": [4.03, 7.01, 0.28], "O26": [11.72, 9.63, -0.66], "O27": [4.0, 6.42, 8.24], "O28": [6.54, 8.11, 7.61], "O29": [1.69, 6.77, 1.56], "O30": [8.19, 8.28, 5.46], "O31": [10.54, 9.99, 5.22], "O32": [5.22, 7.27, 2.76], "O33": [5.82, 3.65, 5.78], "O34": [2.28, 9.43, 1.46], "O35": [6.67, 1.41, 1.3], "O36": [9.64, 6.09, 6.08], "O37": [5.17, 10.01, 1.73], "O38": [3.79, 4.3, 0.58], "O39": [10.69, 11.37, 8.3], "O40": [10.3, 1.82, 4.45], "O41": [3.21, 4.38, 5.56], "O42": [4.7, 4.45, 3.07], "O43": [3.5, 8.24, 6.4], "O44": [3.96, 1.74, 12.04], "O45": [5.71, 9.26, 9.97], "O46": [1.3, 6.37, 9.72], "O47": [8.92, 2.56, 9.82], "O48": [8.96, 7.36, 8.43], "O49": [3.56, 0.89, 9.41], "O50": [3.49, 1.9, 6.35], "O51": [9.5, 5.49, 10.38], "O52": [1.06, 3.85, 1.47], "O53": [8.34, 4.19, 4.85], "O54": [7.43, 7.45, 0.47], "O55": [6.28, 1.52, 9.4], "O56": [2.64, -1.31, 4.02], "O57": [9.92, 6.72, 1.88], "O58": [9.0, 9.52, 10.46], "O59": [2.86, 8.79, 9.02], "O60": [5.72, 9.3, 4.69], "O61": [5.0, 10.31, 7.2], "O62": [8.97, 2.26, 6.78], "O63": [6.28, 2.6, 3.51], "Sc64": [11.25, 5.75, 11.49], "Sc65": [3.24, 5.11, 9.64], "Sc66": [3.38, 10.79, 2.51], "Sc67": [5.12, 5.11, 7.04], "Sc68": [10.87, 2.71, 8.92], "Sc69": [2.15, 8.03, 10.79], "Sc70": [1.43, 8.18, 3.07], "Sc71": [5.54, 8.17, 0.94], "Sc72": [7.47, 2.34, 5.36], "Sc73": [6.38, 11.13, 3.12], "Sc74": [3.35, -0.17, 5.74], "Sc75": [2.03, 10.66, 8.92], "Sc76": [9.13, 8.59, 1.39], "Sc77": [4.24, 7.82, 4.6], "Sc78": [8.17, 4.42, 9.31], "Sc79": [-0.04, 2.64, 2.84], "Sc80": [10.2, 9.48, 8.8], "Sc81": [10.64, 6.22, 8.31], "Sc82": [-0.76, 7.9, 5.8], "Sc83": [5.21, 0.51, -0.06], "Sc84": [6.48, 4.84, 4.14], "Sc85": [7.56, 8.52, 9.39], "Sc86": [4.33, 2.88, 4.68], "Sc87": [2.22, 7.37, 7.64], "Sc88": [1.61, 5.48, 4.97], "Sc89": [9.98, 3.91, 6.11], "Sc90": [9.64, 5.66, 3.78], "Sc91": [8.02, 1.26, 8.33], "Sc92": [7.74, 6.69, 6.81], "Sc93": [9.41, 0.14, 3.63], "Sc94": [11.11, 11.64, 6.27], "Sc95": [8.35, 2.48, 0.98], "Sc96": [6.69, -0.76, 6.32], "Sc97": [8.23, 5.66, 1.2], "Sc98": [5.38, 3.2, 1.54], "Sc99": [2.4, 3.46, 7.21], "Sc100": [3.68, 5.93, 2.04], "Sc101": [4.72, 8.59, 8.21], "Sc102": [2.25, 2.61, 11.27], "Sc103": [7.01, 8.0, 3.85], "Sc104": [4.85, 1.64, 7.94], "Sc105": [0.61, 10.67, 1.03], "Al106": [7.59, 3.51, 6.89]}}, "gap_in_hse06_ev": 5.31, "gap_in_r2scan_ev": 3.99, "levels": [{"charges": "+3/+2", "above_valence_edge_in_hse06_ev": 4.06, "below_conduction_edge_in_hse06_ev": 1.25, "above_valence_edge_in_r2scan_ev": 3.22, "notes_on_hse06": ["Here a carrier lies mainly on the film's atoms beyond the defect's first neighbours at charge +2, in a trap that the film has anyway or that the defect made."]}, {"charges": "+2/+1", "above_valence_edge_in_hse06_ev": 4.38, "below_conduction_edge_in_hse06_ev": 0.93, "above_valence_edge_in_r2scan_ev": 3.56, "notes_on_hse06": ["Here a carrier lies mainly on the film's atoms beyond the defect's first neighbours at charge +2 and +1, in a trap that the film has anyway or that the defect made."]}], "states_in_hse06": [{"charge": "+3", "unpaired_electrons": 0, "lowest_of_the_charges_tried_at_fermi_levels": "below 4.06 eV", "formation_energy_in_r2scan_ev": -9.83, "correction_included_in_hse06_ev": 0.87, "bonds_of_the_added_Al": "O at 1.82, O at 1.83, O at 1.86, O at 1.87, O at 1.92 Å", "unpaired_electrons_tried_in_either_method": [0], "starts": {"HSE06": 1, "r²SCAN": 10}, "largest_force_ev_per_angstrom": 0.041, "relaxed_positions_of_atoms_that_moved_over_0.15_angstrom": {"O7": [0.4, 4.25, 4.5], "O8": [7.93, 6.33, 3.39], "O10": [9.55, 1.38, 1.72], "O12": [7.64, 1.34, 4.16], "O13": [8.02, 9.55, 2.9], "O16": [4.36, 1.04, 3.92], "O17": [9.82, 4.26, 2.26], "O19": [6.88, 4.48, -0.04], "O21": [6.99, 5.02, 7.74], "O25": [3.87, 6.86, 0.46], "O29": [1.51, 6.82, 1.61], "O30": [8.15, 8.37, 5.66], "O31": [10.31, 10.08, 5.32], "O32": [5.48, 7.16, 2.95], "O33": [5.95, 3.57, 5.39], "O35": [6.76, 1.6, 1.6], "O38": [3.86, 4.19, 0.39], "O40": [10.53, 1.81, 4.26], "O41": [3.31, 4.45, 5.68], "O42": [4.55, 4.21, 3.02], "O44": [4.04, 1.67, 11.91], "O45": [5.56, 9.05, 10.05], "O47": [8.85, 2.43, 9.66], "O48": [8.95, 7.39, 8.62], "O52": [1.57, 4.09, 1.65], "O53": [8.42, 3.89, 4.67], "O54": [7.44, 7.53, 0.63], "O55": [6.41, 1.19, 9.57], "O58": [8.8, 9.84, 10.63], "O60": [5.81, 9.43, 4.73], "O62": [8.94, 2.28, 6.6], "O63": [7.05, 4.16, 2.36], "Sc64": [11.13, 5.68, 11.63], "Sc71": [5.44, 7.98, 1.07], "Sc72": [8.4, 2.84, 2.88], "Sc73": [6.37, 10.95, 3.18], "Sc79": [0.41, 2.84, 2.96], "Sc81": [10.63, 6.21, 8.46], "Sc83": [5.0, 0.33, -0.12], "Sc84": [6.29, 5.14, 3.93], "Sc88": [1.72, 5.6, 5.09], "Sc90": [9.8, 5.8, 3.77], "Sc91": [8.13, 1.24, 8.12], "Sc95": [8.13, 1.14, 0.26], "Sc96": [6.6, -0.9, 6.54], "Sc98": [5.56, 3.38, 1.2], "Sc100": [3.22, 5.53, 1.96], "Sc101": [4.65, 8.47, 8.26], "Sc102": [2.39, 2.57, 11.18], "Sc103": [7.12, 8.05, 3.97], "Al106": [7.45, 2.5, 5.57]}}, {"charge": "+2", "unpaired_electrons": 1, "carriers": "some trapped elsewhere in the film", "lowest_of_the_charges_tried_at_fermi_levels": "above 4.06 eV and below 4.38 eV", "formation_energy_in_r2scan_ev": -6.61, "correction_included_in_hse06_ev": 0.6, "bonds_of_the_added_Al": "O at 1.83, O at 1.83, O at 1.84, O at 1.85, O at 1.94 Å", "shortest_new_or_shortened_unbridged_contacts_between_the_films_cations": ["Sc79–Sc86 at 3.68 Å"], "atoms_with_most_spin": [{"atom": "Sc79", "spin": 0.34, "from_the_added_atom_angstrom": 5.0, "bonds": "O at 2.03, O at 2.08, O at 2.10, O at 2.12, O at 2.23, Sc at 3.68 Å"}, {"atom": "Sc86", "spin": 0.25, "from_the_added_atom_angstrom": 3.5, "bonds": "O at 2.04, O at 2.06, O at 2.10, O at 2.12, O at 2.16, Sc at 3.68 Å"}], "unpaired_electrons_tried_in_either_method": [1], "starts": {"HSE06": 2, "r²SCAN": 21}, "largest_force_ev_per_angstrom": 0.032, "relaxed_positions_of_atoms_that_moved_over_0.15_angstrom": {"O3": [0.32, 7.11, 4.41], "O7": [0.34, 4.34, 4.61], "O8": [7.95, 6.29, 3.33], "O10": [9.46, 1.31, 1.67], "O12": [7.64, 1.37, 4.06], "O13": [8.01, 9.52, 2.89], "O16": [4.38, 1.02, 3.92], "O17": [10.01, 4.33, 2.3], "O19": [6.87, 4.52, -0.03], "O20": [6.62, 1.26, 6.67], "O21": [7.02, 5.02, 7.73], "O25": [3.88, 6.85, 0.42], "O29": [1.52, 6.8, 1.6], "O30": [8.16, 8.37, 5.63], "O31": [10.32, 10.12, 5.28], "O32": [5.47, 7.22, 2.9], "O33": [5.93, 3.52, 5.4], "O38": [3.92, 4.17, 0.37], "O40": [10.46, 1.9, 4.16], "O41": [3.39, 4.52, 5.74], "O42": [4.69, 4.22, 2.97], "O45": [5.58, 9.09, 10.04], "O47": [8.84, 2.44, 9.62], "O48": [8.97, 7.4, 8.63], "O51": [9.52, 5.33, 10.49], "O52": [1.66, 4.1, 1.62], "O53": [8.38, 3.95, 4.71], "O54": [7.45, 7.53, 0.6], "O55": [6.41, 1.21, 9.45], "O58": [8.8, 9.84, 10.59], "O62": [8.93, 2.28, 6.54], "O63": [7.22, 3.98, 2.33], "Sc64": [11.13, 5.64, 11.67], "Sc71": [5.44, 7.99, 1.03], "Sc72": [8.74, 2.89, 2.97], "Sc73": [6.36, 10.93, 3.14], "Sc79": [0.76, 2.91, 3.12], "Sc83": [5.06, 0.38, -0.06], "Sc84": [6.45, 4.97, 3.96], "Sc86": [4.13, 2.92, 4.61], "Sc88": [1.78, 5.59, 5.08], "Sc90": [9.86, 5.87, 3.76], "Sc91": [8.13, 1.24, 8.07], "Sc95": [8.1, 1.13, 0.2], "Sc96": [6.6, -0.91, 6.5], "Sc98": [5.59, 3.35, 1.22], "Sc100": [3.28, 5.51, 1.95], "Sc102": [2.39, 2.56, 11.13], "Al106": [7.43, 2.46, 5.52]}}, {"charge": "+1", "unpaired_electrons": 0, "carriers": "some trapped elsewhere in the film", "lowest_of_the_charges_tried_at_fermi_levels": "above 4.38 eV", "formation_energy_in_r2scan_ev": -3.06, "correction_included_in_hse06_ev": 0.38, "bonds_of_the_added_Al": "O at 1.83, O at 1.83, O at 1.83, O at 1.85, O at 1.94 Å", "shortest_new_or_shortened_unbridged_contacts_between_the_films_cations": ["Sc79–Sc86 at 3.55 Å"], "trapped_pairs": [{"what": "a pair of electrons", "mainly_on": [{"atom": "Sc79", "share": 0.27, "from_the_added_atom_angstrom": 5.1, "bonds": "O at 2.06, O at 2.11, O at 2.12, O at 2.14, O at 2.31, Sc at 3.55 Å"}, {"atom": "Sc86", "share": 0.21, "from_the_added_atom_angstrom": 3.5, "bonds": "O at 2.06, O at 2.11, O at 2.12, O at 2.14, O at 2.17, Sc at 3.55 Å"}, {"atom": "Sc88", "share": 0.14, "from_the_added_atom_angstrom": 6.3, "bonds": "O at 2.00, O at 2.02, O at 2.03, O at 2.11, O at 2.33 Å"}]}], "other_minima": [{"uncorrected_energy_over_this_in_hse06_ev": 0.19, "unpaired_electrons": 2}], "unpaired_electrons_tried_in_either_method": [0, 2], "starts": {"HSE06": 2, "r²SCAN": 46}, "largest_force_ev_per_angstrom": 0.011, "relaxed_positions_of_atoms_that_moved_over_0.15_angstrom": {"O3": [0.31, 7.11, 4.38], "O7": [0.23, 4.34, 4.61], "O8": [7.95, 6.29, 3.34], "O10": [9.45, 1.3, 1.67], "O12": [7.64, 1.37, 4.06], "O13": [8.0, 9.52, 2.9], "O16": [4.37, 1.03, 3.92], "O17": [9.99, 4.37, 2.28], "O19": [6.85, 4.5, -0.02], "O20": [6.62, 1.26, 6.68], "O21": [7.05, 5.04, 7.75], "O25": [3.85, 6.82, 0.42], "O29": [1.5, 6.78, 1.6], "O30": [8.17, 8.39, 5.64], "O31": [10.33, 10.12, 5.28], "O32": [5.48, 7.27, 2.92], "O33": [5.93, 3.53, 5.42], "O35": [6.54, 1.37, 1.37], "O38": [3.92, 4.14, 0.39], "O39": [10.61, 11.35, 8.16], "O40": [10.47, 1.89, 4.15], "O41": [3.47, 4.58, 5.81], "O42": [4.74, 4.24, 2.96], "O45": [5.56, 9.09, 10.05], "O47": [8.85, 2.42, 9.62], "O48": [9.01, 7.45, 8.66], "O51": [9.46, 5.33, 10.49], "O52": [1.59, 4.06, 1.5], "O53": [8.37, 3.95, 4.72], "O54": [7.42, 7.53, 0.6], "O55": [6.41, 1.21, 9.45], "O57": [9.86, 6.87, 1.81], "O58": [8.78, 9.85, 10.6], "O60": [5.81, 9.42, 4.73], "O62": [8.93, 2.28, 6.54], "O63": [7.25, 3.96, 2.34], "Sc64": [11.1, 5.64, 11.62], "Sc71": [5.4, 7.97, 1.04], "Sc72": [8.79, 2.9, 2.98], "Sc73": [6.35, 10.93, 3.15], "Sc79": [0.83, 2.95, 3.13], "Sc83": [5.06, 0.37, -0.05], "Sc84": [6.48, 4.94, 3.98], "Sc86": [4.07, 2.96, 4.59], "Sc88": [1.83, 5.46, 5.0], "Sc90": [9.87, 5.89, 3.74], "Sc91": [8.14, 1.23, 8.07], "Sc95": [8.1, 1.13, 0.21], "Sc96": [6.59, -0.9, 6.52], "Sc98": [5.61, 3.35, 1.23], "Sc100": [3.22, 5.4, 1.99], "Sc102": [2.39, 2.53, 11.1], "Sc103": [7.1, 7.99, 3.97], "Al106": [7.42, 2.46, 5.52]}}]}